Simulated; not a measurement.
{"formula": "Y2NiPt4Si3", "space_group": "P-4m2", "property": "electric field gradients and quadrupole couplings", "method": {"name": "r²SCAN", "program": "our DFT code", "known_error": "These runs use's own PAW data, which differ from the ground state's."}, "notes": ["The gradients are for atoms at rest. Vzz is the tensor's principal value of largest size. A coupling is the size of eQVzz/h, for the isotope's tabulated quadrupole moment Q (Stone, IAEA, INDC(NDS)-0833, 2021). A site's number counts its element's sites in the structure's order.", "Spin–orbit coupling is left out, which can move the gradients at and beside Pt. In our tests it moved some heavy elements' by next to nothing, and Bi's in Bi₂Se₃ by over half."], "caution": "Some of these results are doubtful; see the notes after them.", "values": {"sites": {"Y": {"Vzz_1e21_V_per_m2": 2.69, "asymmetry": 0.05}, "Ni": {"Vzz_1e21_V_per_m2": -0.91, "asymmetry": 0.0, "isotope": "61Ni", "quadrupole_coupling_size_MHz": 3.58, "highest_NQR_line_MHz": 1.79}, "Pt1": {"Vzz_1e21_V_per_m2": -4.85, "asymmetry": 0.0, "Vzz_axis": "along c"}, "Pt2": {"Vzz_1e21_V_per_m2": -3.17, "asymmetry": 0.0, "Vzz_axis": "along c"}, "Pt3": {"Vzz_1e21_V_per_m2": -12.4, "asymmetry": 0.97}, "Si1": {"Vzz_1e21_V_per_m2": -0.01}, "Si2": {"Vzz_1e21_V_per_m2": -1.96, "asymmetry": 0.22}}}, "structure": {"cell": {"a": 4.137, "c": 9.94}, "sites": [["Y", "2g", 0, 0.5, 0.2389], ["Ni", "1a", 0, 0, 0], ["Pt", "1c", 0.5, 0.5, 0.5], ["Pt", "1d", 0, 0, 0.5], ["Pt", "2g", 0, 0.5, 0.8671], ["Si", "1b", 0.5, 0.5, 0], ["Si", "2g", 0, 0.5, 0.634]], "relaxed_in": "r²SCAN", "starting_structure": "a calculated one from the Alexandria database"}, "ground_state": {"method": "r²SCAN", "program": "our DFT code", "energy_above_hull_meV_per_atom": 59, "magnetic_order": "none"}, "notes_on_the_results": {"notes": ["By Löwdin's projections in our DFT code, Pt1's d orbitals hold 8.99 electrons, and dxy + dx²−y² − (dxz + dyz)/2 − dz² is −0.05, with z along the axis of Vzz; Pt2's d orbitals hold 8.99 electrons, and dxy + dx²−y² − (dxz + dyz)/2 − dz² is −0.02, with z along the axis of Vzz; Pt3's d orbitals hold 8.97 electrons, and dxy + dx²−y² − (dxz + dyz)/2 − dz² is +0.02, with z along the axis of Vzz. These counts move charge from anions to cations, so they compare only between sites with like neighbours, and to about 0.03 electron. A positive imbalance makes Vzz more positive, but uneven p orbitals, which aren't counted, often outweigh it.", "The gradient at Pt1, Pt2 and Pt3 is what is left of large parts that cancel.", "The gradient at Ni is less sure than the known error says. In our repeats of gradients over 0.3 × 10²¹ V/m² that passed our other checks, our DFT code's and VASP's sizes differed by over a quarter at 17 of 48 sites of Ni, against 4% of the sites of most other elements.", "At Y, Ni, Si1 and Si2, a coarser mesh of k-points may change the gradient by up to a quarter, or by 0.04 × 10²¹ V/m² where it is small.", "We haven't compared a gradient at Pt1, Pt2 and Pt3 with measurement, so the known error doesn't cover it.", "At Si1 the asymmetry comes out as 0.00. Only Vzz is given as a value, and it shows only that the gradient is near zero, since in a metal so small a one may be mostly the k-mesh's noise.", "Where the asymmetry is near 1, Vzz's sign and axis say little."]}, "run_times": {"this_property": ["Our DFT code, r²SCAN single point with electric field gradients (10 atoms, 2,352 k-points): 3.1 min on 4 vCPUs (Intel Xeon).", "Our DFT code, r²SCAN single point with electric field gradients on a coarser k-mesh as a check (10 atoms, 1,152 k-points): 1.7 min on 4 vCPUs (Intel Xeon).", "Our DFT code, r²SCAN single point (10 atoms, 576 k-points): 41 s on 4 vCPUs (AMD EPYC).", "Together these used 22 vCPU-minutes."]}}